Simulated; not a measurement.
{"formula": "RbRhF5", "space_group": "Imma", "property": "band gap and magnetic moments under pressure", "method": {"name": "r²SCAN, from cells of slightly less and more volume with the shape and atoms relaxed, at 0 K", "program": "dft", "known_error": "In our tests of r²SCAN on nine mostly stiff crystals without moments, the gap's dE/d ln V was on average 1.0 eV from the measured one and its dE/dP 7 meV per GPa, though a soft crystal's error per GPa can be many times that, and those tests say nothing of a magnet's slopes."}, "notes": ["The remaining notes are on the crystal's structure and ground state.", "r²SCAN can choose the wrong magnetic order, or give one to a crystal that really has none."], "caution": "Some of these results are doubtful; see the notes after them.", "values": {"gap_slope_with_pressure_meV_per_GPa": 0.6, "gap_slope_with_log_volume_eV": -0.02, "least_direct_gap_slope_with_log_volume_eV": -0.06, "log_moment_slope_with_log_volume": 0.08, "hydrostatic_bulk_modulus_GPa": 28.7}, "structure": {"cell": {"a": 7.537, "b": 8.073, "c": 7.933}, "sites": [["Rb", "4e", 0, 0.25, 0.7157], ["Rh", "4c", 0.25, 0.25, 0.25], ["F", "4e", 0, 0.25, 0.3312], ["F", "8g", 0.25, 0.0158, 0.25], ["F", "8i", 0.1952, 0.25, 0.0179]], "relaxed_in": "r²SCAN", "starting_structure": "a calculated one from the Alexandria database"}, "ground_state": {"method": "r²SCAN", "program": "dft", "energy_above_hull_meV_per_atom": 22, "band_gap_eV": 0.88, "magnetic_order": "antiferromagnetic"}, "notes_on_the_results": {"notes": ["With 2% less and more volume (steps of 0.02 in ln V), and the shape and atoms relaxed, in the same magnetic order, the pressure changes by +0.62 and −0.53 GPa, which is a bulk modulus of 28.7 GPa. Each 1% of volume changes a by 0.17%, b by 0.44% and c by 0.39%.", "The r²SCAN gap changes by 0 meV when squeezed and by −1 meV when stretched, so dE/d ln V is −0.02 eV and dE/dP is 0.6 meV per GPa.", "The least direct gap changes by +1 meV when squeezed and by −1 meV when stretched, so its dE/d ln V is −0.06 eV and its dE/dP is 2.2 meV per GPa.", "The integral of the spin density's size, which is 0.16 μB per atom, changes by −0.16% when squeezed and by +0.14% when stretched, so d ln m/d ln V is 0.08.", "Its elastic constants didn't settle whether the structure is mechanically stable, and these results are for it with its symmetry kept.", "A slope of under 1 eV in the volume is within the method's error, so even its sign is unsure.", "The remaining notes are on the crystal's structure and ground state.", "The crystal lies 22 meV per atom above another structure of this formula, one built by analogy in space group P2_12_12_1.", "Without a U, the gap in r²SCAN of a compound with moments on an open d shell can be several times too narrow.", "The ground state leaves out spin–orbit coupling, which is strong on Rh, and can change or remove the moments, and with them the order and any gap."]}, "run_times": {"this_property": ["r²SCAN relaxation in a fixed cell, 6 runs (14 atoms, 192 k-points, spin-polarised): from 28 s (2 steps) to 66 s (4 steps) on 16 vCPUs (Intel Xeon), summing to 4.6 min.", "r²SCAN single point with band energies, 3 runs (14 atoms, 192 k-points, spin-polarised): from 21 s (bands at 58 k-points) to 29 s (bands at 56 k-points) on 16 vCPUs (Intel Xeon), summing to 74 s.", "Together these used 94 vCPU-minutes."]}}